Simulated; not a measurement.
{"formula": "CaGaSi", "space_group": "P6_3/mmc", "property": "optical response and colour of a metal", "method": {"name": "r²SCAN", "program": "dft", "known_error": "In our tests on 21 metals, its reflectance near 633 nm missed the measured one by 4 percentage points in the median, but by 19 to 28 in copper, TiN and AuAl₂, and in an earlier test by 38 in VN."}, "notes": ["The spectrum is that of independent particles, without local fields or spin–orbit coupling. The free electrons' damping isn't calculated, but taken as 0.1 eV. The transitions between bands are smeared by 0.1 eV, and their lifetimes, which would smooth peaks and dips, are left out.", "A reflectance is a flat surface's at normal incidence, and the colour is that of its mirror reflection in daylight. They and ε are means over polarisations. The film is free-standing and has that mean ε, and the sunlight is AM1.5G. The sphere is far smaller than the wavelength, and a value for a range is a mean over photon energy. The dip is the lowest clear local minimum from 390 to 750 nm, and its place is only rough.", "The lowest plasmon is taken as the first energy at which ε₁ rises through zero with an ε₂ under 2, or under 5 if that zero is sharp. The strongest peak of energy loss can lie far higher. Over 8 eV ε₁ often grazes zero, so the plasmon can be many eV wide, and another zero could have counted. Its energy hasn't been tested against measurement."], "structure": {"cell": {"a": 4.108, "c": 26.424}, "sites": [["Ca", "2a", 0, 0, 0], ["Ca", "4e", 0, 0, 0.1671], ["Ga", "2c", "1/3", "2/3", 0.25], ["Ga", "4f", "1/3", "2/3", 0.0915], ["Si", "2d", "1/3", "2/3", 0.75], ["Si", "4f", "1/3", "2/3", 0.5779]], "relaxed_in": "r²SCAN", "starting_structure": "a guess, made by putting other elements into another crystal's structure, and relaxing or resizing it with learned potentials"}, "values": {"unscreened_plasma_energy_of_free_electrons_eV": 3.81, "least_unscreened_plasma_energy_over_polarisations_eV": 2.64, "polarisation_of_plasmon_and_onset": "across c", "lowest_plasmon_eV": 13.63, "interband_onset_eV": null, "reflectance_percent": {"450 nm": 45, "550 nm": 42, "633 nm": 33, "650 nm": 33}, "permittivity_at_633_nm": {"ε1": 9.0, "ε2": 6.1}, "dip_in_reflectance": {"wavelength_nm": 740, "reflectance_percent": 31}, "interband_ε2": {"0.5 eV": 25, "0.75 eV": 14, "1 eV": 9.7, "1.25 eV": 9.9, "1.5 eV": 6.6, "2 eV": 5.7, "3 eV": 14, "5 eV": 7.7}, "colour_CIELAB": {"L*": 70, "a*": -9, "b*": -5, "C*": 11}, "sunlight_absorbed_by_an_opaque_piece_percent": 56, "daylight_through_a_10_nm_film_percent": 34, "width_of_hyperbolic_range_eV": 0.0, "absorption_of_a_small_sphere_in_water_um2_per_um3": {"400 to 700 nm": 12, "700 to 1350 nm": 11}, "mean_interband_ε2_from_800_to_2500_nm": 11}, "ground_state": {"method": "r²SCAN", "program": "dft", "energy_above_hull_meV_per_atom": 2, "magnetic_order": "none"}, "notes_on_the_results": {"notes": ["The free electrons' plasma energy is 3.81 eV (4.3 across c and 2.6 along c). The plasmon is given for light polarised across c, where the crystal conducts best. That polarisation's ε₁ first rises through zero at 1.16 eV, but with an ε₂ of 8.9 that is too damped to count as a plasmon. The lowest zero that is sharp, or has little loss, is the plasmon at 13.63 eV.", "Up to 8 eV, the mean ε₂ of the transitions between bands has local peaks of 19 at 2.6 eV and 17 at 3.6 eV. For light polarised across c, the ε₂ of the transitions between bands is already over 1 at 0.3 eV, the lowest energy that is looked at, so no onset is given. A clear window, in which it stays under 1 just above the plasmon, is looked for only where the plasmon lies under 5 eV.", "At 633 nm, depending on the polarisation, it reflects 34% across c and 29% along c, a contrast of 5 points.", "Between 0.5 and 5 eV, a small sphere of it in water absorbs with its most prominent peak at 1.53 eV, where its cross-section for each volume is 12 μm² per μm³ and ε is −2.1 + 7.1i for the polarisation that absorbs most. By 5 eV that cross-section has risen further, to 60. The sphere's plasmon needs ε₁ near −3.5 and a small ε₂.", "From 3.62 eV to 4.93 eV, ε₁ is negative for one polarisation and positive for another, and that is the widest of several such stretches. But to count as hyperbolic it has to be larger in size than ε₂ in both, and no such range is 0.05 eV wide. Within that stretch it comes nearest at 4.12 eV, where ε is −7.5 + 16i across c and 4.9 + 10i along c."]}, "run_times": {"this_property": ["r²SCAN single point with independent-particle optics (18 atoms, 242 k-points, 224 bands, k·p interpolation between the k-points): 4.6 min on 4 vCPUs (Intel Xeon)."]}}